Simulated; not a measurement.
{"formula": "La4Al2O9", "space_group": "P2_1/c", "property": "point defect", "of": {"defect": "La vacancy", "site": ["La", "4e", 0.1667, 0.6256, 0.5737]}, "method": {"name": "HSE06 supercell at one k-point, with the atoms held where r²SCAN left them after a search in PBEsol, and corrected for its size", "program": "VASP 6.6.1, with our DFT code for the band gap and the permittivities, and pydefect 0.10.1 for the correction"}, "notes": ["The remaining notes are on the crystal's structure and ground state.", "The gap in r²SCAN is typically 20 to 30% too narrow, by our tests."], "caution": "Some of these results are doubtful; see the notes after them.", "values": {"stable_charges": null, "transition_levels": null}, "structure": {"cell": {"a": 7.946, "b": 11.087, "c": 11.449, "beta": 109.82}, "sites": [["La", "4e", 0.0246, 0.0943, 0.2922], ["La", "4e", 0.1667, 0.6256, 0.5737], ["La", "4e", 0.3369, 0.1262, 0.9173], ["La", "4e", 0.4721, 0.5811, 0.188], ["Al", "4e", 0.1503, 0.1937, 0.6229], ["Al", "4e", 0.2721, 0.6957, 0.8689], ["O", "4e", 0.0633, 0.7392, 0.8778], ["O", "4e", 0.0703, 0.0079, 0.8981], ["O", "4e", 0.1374, 0.2284, 0.4708], ["O", "4e", 0.2029, 0.0445, 0.6748], ["O", "4e", 0.2694, 0.7172, 0.2388], ["O", "4e", 0.281, 0.2156, 0.2471], ["O", "4e", 0.279, 0.5443, 0.8268], ["O", "4e", 0.4146, 0.7336, 0.0172], ["O", "4e", 0.4252, 0, 0.1064]], "relaxed_in": "r²SCAN", "starting_structure": "a calculated one from the Materials Project"}, "ground_state": {"method": "r²SCAN", "program": "our DFT code", "energy_above_hull_meV_per_atom": 12, "magnetic_order": "none"}, "notes_on_the_results": {"notes": ["Charges from +3 to −3 were calculated, in a supercell of 120 atoms whose images lie 11.5 Å apart. There, at one mean-value k-point, away from Γ, VASP relaxed 76 defect structures with PBEsol, and then, with r²SCAN, the best at each charge that the defect held. A relaxation stops, often at its first step in the second functional, once it is predicted to gain under 4 meV more in the first or 8 meV in the second, and that gain is counted. One that runs out of steps may have up to 50 meV left. The size correction (after Kumagai and Oba) uses a static permittivity of 13.2 to 17.8 by axis. Of three sites it is on the one that is lowest at a charge of −3, by 0.38 and 0.83 eV in PBEsol. Its other charges were started only there, and on another site its levels may differ. Of the four sites that La has, only three were calculated.", "VASP then ran HSE06 on seven of the defect's structures and on the perfect cell, with the atoms held. Those are the states that were stable in r²SCAN or might become so, and the hybrid hasn't tested any other charge. The valence-band top is the perfect cell's highest level, moved by r²SCAN's step from its k-point to the true top, and the gap of 5.7 eV is HSE06's by our DFT code.", "Its levels in HSE06 aren't settled, since not every run finished soundly.", "Counting from the valence-band top, the study from r²SCAN's energies, in the same gap, has (+3/+2) at 0.11 eV; (+2/+1) at 1.20 eV; (+1/0) at 1.31 eV; (0/−3) at 1.79 eV.", "These further numbers aren't settled. By HSE06's own states, at +2, +1, 0, −1, −2 and −3, (+2/+1) lies 1.17 eV above the valence-band top, (+1/0) lies 1.43 eV above the valence-band top and (0/−3) lies 1.88 eV above the valence-band top."], "on_the_method": {"known_error": "This sort of defect wasn't checked systematically, but donors' levels deeper than 0.1 eV were 0.3 eV from measured ones on average, and anion vacancies' 0.5 eV."}}, "run_times": {"this_property": ["Our DFT code, r²SCAN single point (60 atoms, 12 k-points): 15 s on 16 vCPUs (AMD EPYC).", "Our DFT code, HSE06 single point with band energies (60 atoms, 6 k-points, bands at 1 k-point): 7.9 min on 32 vCPUs (AMD EPYC).", "Our DFT code, r²SCAN single point with band energies (60 atoms, 24 k-points, bands at 4 k-points): 22 s on 16 vCPUs (AMD EPYC).", "Our DFT code, r²SCAN DFPT Γ-point phonons, permittivity and Born charges with their ground state (60 atoms, 12 k-points, further k-points of its own for the field's response): 6.8 min on 16 vCPUs (AMD EPYC).", "pydefect, finite-size charge corrections, 85 runs: 2 to 4 s each on 4 vCPUs, summing to 3.6 min.", "Its runs, timed or not, include those on the perfect crystal, and the semilocal search for the defect's structures."]}}